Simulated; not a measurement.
{"formula": "Rb2CaVCl6", "space_group": "Fm-3m", "property": "magnetic ground state among collinear orders", "method": {"name": "r²SCAN+U+rVV10 (U = 1 eV on V)", "program": "dft", "known_error": "On oxides and halides with a U in our tests, it told rightly whether a magnet has a net moment or is an antiferromagnet in 158 of 184, missed measured ordered moments by 0.3 μB on average, and gave an order to 10 of 11 that really have none. Its competing phases and elements may have used any of our builds. Put on one zero, their energies agreed within 0.13 meV per atom in nine of ten, but about one magnetic run in fifty ended in another state."}, "notes": ["The moments are spins alone, and a site's is that within a sphere whose radius is about 0.4 of its atom's shortest bond.", "In our tests on five chlorides and bromides, the gap in r²SCAN with a U was up to 1.5 eV too narrow."], "caution": "Some of these results are doubtful; see the notes after them.", "structure": {"cell": {"a": 10.278}, "sites": [["Rb", "8c", 0.25, 0.25, 0.25], ["Ca", "4a", 0, 0, 0], ["V", "4b", 0.5, 0.5, 0.5], ["Cl", "24e", 0.259, 0, 0]], "relaxed_in": "r²SCAN+U+rVV10 (U = 1 eV on V)", "starting_structure": "a calculated one from the Alexandria database"}, "values": {"magnetic_order": "antiferromagnetic", "kind_of_order_is_decided_in_this_method": true, "net_moment_μB_per_formula_unit": 0.0, "site_moments_μB": {"V": [2.48, -2.48]}, "list_of_orders": [{"order": "the ground state's order (spins opposed in 2/3 of the V–V pairs at 7.27 Å)", "energy_meV_per_magnetic_atom": -2.1}, {"order": "spins opposed in half of the V–V pairs at 7.27 Å", "energy_meV_per_magnetic_atom": -1.7}, {"order": "parallel spins", "energy_meV_per_magnetic_atom": 0}, {"order": "no moments", "energy_meV_per_magnetic_atom": 3358}]}, "ground_state": {"method": "r²SCAN+U+rVV10", "program": "dft", "energy_above_hull_meV_per_atom": 20}, "notes_on_the_results": {"notes": ["By their coarse meshes of k-points, the list's energies can be several meV off.", "Spins are opposed in 2/3 of the V–V pairs at 7.27 Å and in none at 10.28 Å. The spins form alternating (100) layers, 5.1 Å apart. With its spins parallel, the net moment is 3.00 μB per formula unit, which counts the spin outside the spheres too.", "This is the lowest state found from four collinear starts. The list's distances and energies, per V, are from rougher runs with fewer k-points, on the structure relaxed from parallel spins. With the full k-points, and relaxed only where that promised a gain, this state lies 2.0 meV per V below parallel spins. Relaxing this order promised next to no gain, so its structure is the one to which the parallel start relaxed. In the list, the state at +3358 is a metal."]}}